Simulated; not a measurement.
{"formula": "LaPdPtGa", "space_group": "P-3m1", "property": "optical response and colour of a metal", "method": {"name": "r²SCAN", "program": "dft", "known_error": "In our tests on 21 metals, its reflectance near 633 nm missed the measured one by 4 percentage points in the median, but by 19 to 28 in copper, TiN and AuAl₂, and in an earlier test by 38 in VN."}, "notes": ["The spectrum is that of independent particles, without local fields or spin–orbit coupling. The free electrons' damping isn't calculated, but taken as 0.1 eV. The transitions between bands are smeared by 0.1 eV, and their lifetimes, which would smooth peaks and dips, are left out.", "A reflectance is a flat surface's at normal incidence, and the colour is that of its mirror reflection in daylight. They and ε are means over polarisations. The film is free-standing and has that mean ε, and the sunlight is AM1.5G. The sphere is far smaller than the wavelength, and a value for a range is a mean over photon energy. The dip is the lowest clear local minimum from 390 to 750 nm, and its place is only rough.", "r²SCAN misplaces the f levels of La, so the transitions from or to them are unreliable.", "The lowest plasmon is taken as the first energy at which ε₁ rises through zero with an ε₂ under 2, or under 5 if that zero is sharp. The strongest peak of energy loss can lie far higher. Over 8 eV ε₁ often grazes zero, so the plasmon can be many eV wide, and another zero could have counted. Its energy hasn't been tested against measurement."], "values": {"unscreened_plasma_energy_of_free_electrons_eV": 4.74, "least_unscreened_plasma_energy_over_polarisations_eV": 3.66, "polarisation_of_plasmon_and_onset": "across c", "lowest_plasmon_eV": 12.28, "interband_onset_eV": null, "reflectance_percent": {"450 nm": 44, "550 nm": 41, "633 nm": 48, "650 nm": 51}, "permittivity_at_633_nm": {"ε1": -1.5, "ε2": 9.7}, "dip_in_reflectance": {"wavelength_nm": 510, "reflectance_percent": 39}, "interband_ε2": {"0.5 eV": 95, "0.75 eV": 49, "1 eV": 25, "1.25 eV": 15, "1.5 eV": 10, "2 eV": 9.5, "3 eV": 10, "5 eV": 7.6}, "plasmonic_quality_−ε1/ε2_at_633_nm": 0.16, "colour_CIELAB": {"L*": 71, "a*": 7, "b*": -1, "C*": 7}, "sunlight_absorbed_by_an_opaque_piece_percent": 40, "daylight_through_a_10_nm_film_percent": 41, "width_of_hyperbolic_range_eV": 0.0, "absorption_of_a_small_sphere_in_water_um2_per_um3": {"400 to 700 nm": 21, "700 to 1350 nm": 6.7}, "mean_interband_ε2_from_800_to_2500_nm": 33}, "structure": {"cell": {"a": 4.414, "c": 9.818}, "sites": [["La", "2d", "1/3", "2/3", 0.2452], ["Pd", "2d", "1/3", "2/3", 0.561], ["Pt", "2d", "1/3", "2/3", 0.9279], ["Ga", "1a", 0, 0, 0], ["Ga", "1b", 0, 0, 0.5]], "relaxed_in": "r²SCAN", "starting_structure": "a calculated one from the Open Quantum Materials Database"}, "ground_state": {"method": "r²SCAN", "program": "dft", "energy_above_hull_meV_per_atom": 49, "magnetic_order": "none"}, "notes_on_the_results": {"notes": ["The free electrons' plasma energy is 4.74 eV (5.2 across c and 3.7 along c). The plasmon is given for light polarised across c, where the crystal conducts best. That polarisation's ε₁ first rises through zero at 2.20 eV, but with an ε₂ of 9.3 that is too damped to count as a plasmon. The lowest zero that is sharp, or has little loss, is the plasmon at 12.28 eV. By axis, the lowest plasmons are: none under 8 eV (a zero at 2.20 eV is too damped) across c and 7.41 eV (a zero at 1.48 eV is too damped) along c.", "Up to 8 eV, the mean ε₂ of the transitions between bands has a local peak of 12 at 2.7 eV. For light polarised across c, the ε₂ of the transitions between bands is already over 1 at 0.3 eV, the lowest energy that is looked at, so no onset is given. A clear window, in which it stays under 1 just above the plasmon, is looked for only where the plasmon lies under 5 eV.", "At 633 nm, by axis, ε is −3.6 + 7.8i across c and 2.7 + 13i along c. Depending on the polarisation, it reflects 50% across c and 44% along c, a contrast of 6 points.", "Between 0.5 and 5 eV, a small sphere of it in water absorbs with its most prominent peak at 1.97 eV, where its cross-section for each volume is 22 μm² per μm³ and ε is −3.3 + 7.8i for the polarisation that absorbs most. By 5 eV that cross-section has risen further, to 62. The sphere's plasmon needs ε₁ near −3.5 and a small ε₂.", "From 2.69 eV to 3.75 eV, ε₁ is negative for one polarisation and positive for another, and that is the widest of several such stretches. But to count as hyperbolic it has to be larger in size than ε₂ in both, and no such range is 0.05 eV wide. Within that stretch it comes nearest at 2.88 eV, where ε is −1.9 + 11i across c and 5.8 + 9.9i along c."]}, "run_times": {"this_property": ["r²SCAN single point with independent-particle optics (8 atoms, 450 k-points, 154 bands, k·p interpolation between the k-points): 82 s on 4 vCPUs (AMD EPYC)."]}}